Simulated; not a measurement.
{"formula": "U3Ni4P4", "space_group": "Immm", "property": "magnetic ground state among collinear orders", "method": {"name": "r²SCAN", "program": "dft", "known_error": "On compounds of Ce, Yb and the actinides in our tests, it told rightly whether a magnet has a net moment or is an antiferromagnet in 29 of 41, and gave moments to 30 of 43 that have no magnetic order. Its competing phases and elements may have used any of our builds. Put on one zero, their energies agreed within 0.13 meV per atom in nine of ten, but about one magnetic run in fifty ended in another state."}, "notes": ["The moments are spins alone, and a site's is that within a sphere whose radius is about 0.4 of its atom's shortest bond.", "A label such as U1 counts that element's sites, in the structure's order.", "The values with spin–orbit coupling rest on a further run, with no atom moved and the spins started along c. All the others leave it out. A small change in an actinide's spin doesn't show that the coupling matters little.", "A partly filled 5f shell has several states in r²SCAN, and a calculation can end in one that is up to 0.1 eV per atom above the lowest, with another gap and another ranking of the magnetic orders. In our tests, r²SCAN's volumes for metals with moments on uranium ran from 4% too small to 7% too large.", "The moments on uranium are the spins alone, without the orbital moment, which opposes the spin and is usually as large or larger. The real moments on uranium, and their order, may be quite different, and in many such metals they vanish.", "DFT can miss strong correlation in the 5f bands of uranium, so the real states at the Fermi level may be quite different.", "r²SCAN can give a metal moments that are too large, or that the real one lacks, and can choose the wrong order."], "caution": "Some of these results are doubtful; see the notes after them.", "values": {"magnetic_order": "antiferromagnetic", "kind_of_order_is_decided_in_this_method": false, "net_moment_μB_per_formula_unit": 0.0, "site_moments_μB": {"U1": [2.21, -2.21], "U2": [2.16, -2.16]}, "with_spin_orbit": {"sizes_of_spin_moments_μB": {"U": 1.99}}, "without_it_on_the_same_k_points": {"sizes_of_spin_moments_μB": {"U": 2.18}}, "list_of_orders_from_another_structure_or_filling": [{"order": "spins opposed in half of the U1–U2 pairs at 3.89 Å, all of the U1–U1 pairs at 3.94 Å, half of the U2–U2 pairs at 5.30 Å and none at 6.70 Å", "energy_meV_per_magnetic_atom": -25}, {"order": "the ground state's order (spins opposed in half of the U1–U2 pairs at 3.89 Å, all of the U1–U1 pairs at 3.94 Å, half of the U2–U2 pairs at 5.30 Å and all at 6.70 Å)", "energy_meV_per_magnetic_atom": -24}, {"order": "spins opposed in none of the U1–U2 pairs at 3.89 Å, half of the U1–U1 pairs at 3.94 Å, half of the U2–U2 pairs at 5.30 Å and none at 6.70 Å", "energy_meV_per_magnetic_atom": -18.6}, {"order": "spins opposed in all of the U1–U2 pairs at 3.89 Å, none of the U1–U1 pairs at 3.94 Å, none of the U2–U2 pairs at 5.30 Å and none at 6.70 Å", "energy_meV_per_magnetic_atom": -2.7}, {"order": "parallel spins", "energy_meV_per_magnetic_atom": 0}]}, "structure": {"cell": {"a": 3.927, "b": 3.961, "c": 22.409}, "sites": [["U", "2a", 0, 0, 0], ["U", "4j", 0.5, 0, 0.1495], ["Ni", "4i", 0, 0, 0.2493], ["Ni", "4j", 0.5, 0, 0.4044], ["P", "4i", 0, 0, 0.4475], ["P", "4j", 0.5, 0, 0.3044]], "relaxed_in": "r²SCAN", "starting_structure": "a calculated one from the Alexandria database"}, "ground_state": {"method": "r²SCAN", "program": "dft", "energy_above_hull_meV_per_atom": 22}, "notes_on_the_results": {"notes": ["By their coarse meshes of k-points, the list's energies can be several meV off.", "The runs in the list of orders had another structure, spin state or filling of the orbitals than the ground state, so their energies don't measure the coupling of its spins.", "The magnetic order is undecided, since the lowest states are too close to rank with confidence. One of them has a net moment of 2.7 μB per formula unit, and the values are for another. Spins are opposed in half of the U1–U2 pairs at 3.88 Å and in all of the U1–U1 pairs at 3.93 Å.", "This is the lowest state found from 12 collinear starts. The list's distances and energies, per U, are from rougher runs with fewer k-points, on the structure to which parallel spins first relaxed. With the two compared states relaxed and with the full k-points, this state lies 10.4 meV per U below parallel spins. The order that is lowest in the list ends 0.8 meV per U above this one. The list leaves out further states, from −8.4 up.", "Parallel spins gain 20 meV per U by a distortion that changes the crystal's symmetry, to which an opposed order led, and the comparison allows for that. Much of that gain may come from another filling of the f orbitals, and not from the atoms' moves.", "In its magnetic order, a distortion strains the crystal by up to 0.7% and shifts atoms by up to 0.02 Å, which is averaged out in the structure that is given."]}}